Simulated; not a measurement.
{"formula": "OsTe2Cl12", "space_group": "P-1", "property": "electric field gradients and quadrupole couplings", "method": {"name": "r²SCAN+rVV10", "program": "dft", "known_error": "These runs use the DFT code's usual PAW data, as the ground state did."}, "notes": ["The gradients are for atoms at rest. Vzz is the tensor's principal value of largest size. A coupling is the size of eQVzz/h, for the isotope's tabulated quadrupole moment Q (Stone, IAEA, INDC(NDS)-0833, 2021). A site's number counts its element's sites in the structure's order.", "Spin–orbit coupling is left out, which can move the gradients at and beside Os and Te. In our tests it moved some heavy elements' by next to nothing, and Bi's in Bi₂Se₃ by over half.", "We haven't compared a gradient at Os with measurement, so the known error doesn't cover it.", "The gradients are those of the magnetic state, whose order, uneven filling of the orbitals or slight distortion can give a site a gradient or an asymmetry that the structure's symmetry forbids. Where it makes a site's atoms differ, the largest is given. An NQR line leaves out the hyperfine field of that order, which would split it.", "The gradient at Os depends on how its open d shell is filled, which spin–orbit coupling, left out here, can change. In our tests on four salts of Fe with nearly degenerate d orbitals, the splittings were mostly 1.6 to 3 times too large.", "The remaining notes are on the crystal's structure and ground state.", "Without a U, the gap in r²SCAN+rVV10 of a compound with moments on an open d shell can be several times too narrow.", "The magnetic orders were compared without spin–orbit coupling, which is strong on Os, and can change which is lowest.", "r²SCAN+rVV10 can choose the wrong magnetic order, or give one to a crystal that really has none."], "caution": "The crystal's structure or ground state is in some doubt; see the notes after the results.", "structure": {"cell": {"a": 6.461, "b": 6.927, "c": 10.538, "alpha": 70.94, "beta": 76.24, "gamma": 64.45}, "sites": [["Os", "1a", 0, 0, 0], ["Te", "2i", 0.249, 0.2559, 0.2474], ["Cl", "2i", -0.0045, 0.0219, 0.2169], ["Cl", "2i", 0.0343, 0.6947, 0.5687], ["Cl", "2i", 0.0813, 0.3194, 0.9041], ["Cl", "2i", 0.3926, 0.7903, 0.9935], ["Cl", "2i", 0.4323, 0.436, 0.308], ["Cl", "2i", 0.4863, 0.9032, 0.3591]], "relaxed_in": "r²SCAN+rVV10", "starting_structure": "a calculated one from the Materials Project"}, "values": {"sites": {"Os": {"Vzz_1e21_V_per_m2": 31.5, "asymmetry": 0.68, "Vzz_axis": "at 27° to its shortest bond (to Cl)", "isotope": "189Os", "quadrupole_coupling_size_MHz": 655, "highest_NQR_line_MHz": 351}, "Te": {"Vzz_1e21_V_per_m2": -25.8, "asymmetry": 0.12}, "Cl1": {"Vzz_1e21_V_per_m2": 16.3, "asymmetry": 0.45, "isotope": "35Cl", "quadrupole_coupling_size_MHz": 32.2, "highest_NQR_line_MHz": 16.6}, "Cl2": {"Vzz_1e21_V_per_m2": 29.3, "asymmetry": 0.05, "isotope": "35Cl", "quadrupole_coupling_size_MHz": 57.9, "highest_NQR_line_MHz": 29.0}, "Cl3": {"Vzz_1e21_V_per_m2": 17.6, "asymmetry": 0.47, "isotope": "35Cl", "quadrupole_coupling_size_MHz": 34.7, "highest_NQR_line_MHz": 18.0}, "Cl4": {"Vzz_1e21_V_per_m2": 17.5, "asymmetry": 0.38, "isotope": "35Cl", "quadrupole_coupling_size_MHz": 34.5, "highest_NQR_line_MHz": 17.6}, "Cl5": {"Vzz_1e21_V_per_m2": 27.2, "asymmetry": 0.03, "isotope": "35Cl", "quadrupole_coupling_size_MHz": 53.7, "highest_NQR_line_MHz": 26.9}, "Cl6": {"Vzz_1e21_V_per_m2": 28.3, "asymmetry": 0.02, "isotope": "35Cl", "quadrupole_coupling_size_MHz": 56.0, "highest_NQR_line_MHz": 28.0}}}, "ground_state": {"method": "r²SCAN+rVV10", "program": "dft", "energy_above_hull_meV_per_atom": 2, "magnetic_order": "antiferromagnetic", "kind_of_order_is_decided_in_this_method": false}, "notes_on_the_results": {"notes": ["By Löwdin's projections in the DFT code, Os's d orbitals hold 6.36 electrons, and dxy + dx²−y² − (dxz + dyz)/2 − dz² is +0.53, with z along the axis of Vzz. These counts move charge from anions to cations, so they compare only between sites with like neighbours, and to about 0.03 electron. A positive imbalance makes Vzz more positive, but uneven p orbitals, which aren't counted, often outweigh it.", "The remaining notes are on the crystal's structure and ground state.", "Learned potentials relaxed some other structures of this formula and put them higher, and DFT didn't calculate them, so one may still be lower.", "The magnetic order is undecided, since the lowest states are too close to rank with confidence.", "The gap depends on the order: in r²SCAN+rVV10 and on the same k-points, another state, with a net moment of 2.0 μB per formula unit, has a gap that is 0.13 eV narrower.", "The ground state's band edges weren't searched for again with spin–orbit coupling, so its gap with that may be too wide."]}, "run_times": {"this_property": ["r²SCAN+rVV10 single point with electric field gradients (30 atoms, 60 k-points, spin-polarised): 87 s on 16 vCPUs (AMD EPYC).", "r²SCAN+rVV10 single point (30 atoms, 60 k-points, spin-polarised): 4.1 min on 16 vCPUs (Intel Xeon).", "Together these used 88 vCPU-minutes."]}}